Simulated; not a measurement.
{"formula": "MoCrIr6", "space_group": "P4/mmm", "property": "magnetic ground state among collinear orders", "method": {"name": "r²SCAN", "program": "dft", "known_error": "On metals of V to Ni other than oxides and halides in our tests, it told rightly whether a magnet has a net moment or is an antiferromagnet in 82 of 96, made strong magnets' net moments 14% too large on average, and gave moments to 13 of 22 that have no magnetic order. Its competing phases and elements may have used any of our builds. Put on one zero, their energies agreed within 0.13 meV per atom in nine of ten, but about one magnetic run in fifty ended in another state."}, "notes": ["The moments are spins alone, and a site's is that within a sphere whose radius is about 0.4 of its atom's shortest bond.", "A label such as Ir1 counts that element's sites, in the structure's order.", "The values with spin–orbit coupling rest on a further run, with no atom moved and the spins started along c. All the others leave it out.", "The polarisation is averaged over about 0.1 eV.", "Moments that are too large can reverse the polarisation's sign, as they do in iron.", "r²SCAN puts the magnetic metals Cr, Fe and Co too low in energy beside many of their compounds, so one that has been made can seem unstable, most of all where that element is among its competing phases.", "In our tests r²SCAN made most magnetic metals' net moments too large, a few by over half. A weak moment can be several times too large, and even a large one may not be real."], "caution": "Some of these results are doubtful; see the notes after them.", "structure": {"cell": {"a": 5.429, "c": 3.841}, "sites": [["Mo", "1a", 0, 0, 0], ["Cr", "1c", 0.5, 0.5, 0], ["Ir", "2f", 0, 0.5, 0], ["Ir", "4k", 0.2498, 0.2498, 0.5]], "relaxed_in": "r²SCAN", "starting_structure": "a calculated one from the Alexandria database"}, "values": {"magnetic_order": "ferromagnetic", "kind_of_order_is_decided_in_this_method": true, "net_moment_μB_per_formula_unit": 2.2, "magnetisation_T": 0.23, "site_moments_μB": {"Mo": 0.3, "Cr": 2.63, "Ir1": -0.14, "Ir2": -0.13}, "spin_polarisation_at_fermi_level_percent": 43, "with_spin_orbit": {"sizes_of_spin_moments_μB": {"Mo": 0.31, "Cr": 2.64}, "net_spin_moment_μB_per_formula_unit": 2.26}, "without_it_on_the_same_k_points": {"sizes_of_spin_moments_μB": {"Mo": 0.31, "Cr": 2.64}, "net_spin_moment_μB_per_formula_unit": 2.25}, "list_of_orders": [{"order": "parallel spins", "energy_meV_per_magnetic_atom": 0}, {"order": "spins opposed in none of the Cr–Cr pairs at 3.84 Å and 1/4 at 5.43 Å", "energy_meV_per_magnetic_atom": 45}, {"order": "spins opposed in all of the Cr–Cr pairs at 3.84 Å and none at 5.43 Å", "energy_meV_per_magnetic_atom": 78}, {"order": "spins opposed in none of the Cr–Cr pairs at 3.84 Å and all at 5.43 Å", "energy_meV_per_magnetic_atom": 85}]}, "ground_state": {"method": "r²SCAN", "program": "dft", "energy_above_hull_meV_per_atom": 9}, "notes_on_the_results": {"notes": ["By their coarse meshes of k-points, the list's energies can be several meV off.", "This is the lowest state found from nine collinear starts. The list's distances and energies, per Cr, are from rougher runs with fewer k-points, on the structure relaxed from parallel spins. With the full k-points, and relaxed only where that promised a gain, the best other state of short period (spins opposed in all of the pairs at 3.84 Å and none at 5.43 Å) lies 72 meV per Cr higher. An order that turns over less often, as with two layers up and two down, or unevenly, as with one spin in four, lies closer to parallel spins, at +46 meV per Cr with the full k-points, but isn't counted as the best other state. The list leaves out further states, from +97 up."]}}